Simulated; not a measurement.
{"formula": "AgAlSe2", "space_group": "P3m1", "property": "surface energy and band edges", "of": {"face": "(1 0 -1 0)", "terminations": ["AgSe, with Al at 1.08 Å beneath it as cut", "Se, with Al at 1.08 Å beneath it as cut"]}, "method": {"name": "r²SCAN on a slab", "program": "dft"}, "notes": ["The slab's two sides differ, so its energy and stress are their means, and any pair of numbers is in the order of the terminations.", "The slab is bare and stoichiometric. A learned potential (PET-OMat) chose its cut.", "The remaining notes are on the crystal's structure and ground state.", "r²SCAN puts Cu's and Ag's filled d levels too high, so such a compound's gap is typically 0.6 to 1.1 eV too narrow, and can close."], "caution": "Some of these results are doubtful; see the notes after them.", "structure": {"cell": {"a": 3.724, "c": 7.131}, "sites": [["Ag", "1a", 0, 0, 0], ["Al", "1b", "1/3", "2/3", 0.4596], ["Se", "1a", 0, 0, 0.6438], ["Se", "1c", "2/3", "1/3", 0.2499]], "relaxed_in": "r²SCAN", "starting_structure": "a calculated one from the Alexandria database", "slab": {"atoms": 28, "thickness_A": 22.6, "surface_cell": {"a": 3.72, "b": 7.13, "gamma": 90.0}}}, "values": {"mean_surface_energy_J_per_m2": null, "ionisation_energy_eV": null, "electron_affinity_eV": null}, "ground_state": {"method": "r²SCAN", "program": "dft", "energy_above_hull_meV_per_atom": 96, "magnetic_order": "none"}, "notes_on_the_results": {"notes": ["As cut, the slab has an electric field inside, from a polar cut or from charge that passes between its sides, and it wasn't relaxed. Another termination of this face needn't have one. Such a field tilts a slab's levels, and makes its energy depend on its thickness. So its figures are unreliable, and none is given as a value.", "The cut breaks 7.5 Ag–Se (2.79 Å) and 7.5 Al–Se (2.52 to 2.62 Å) bonds per nm², for the two new faces together.", "The remaining notes are on the crystal's structure and ground state.", "The crystal lies 96 meV per atom above another structure of this formula, a measured one (COD 1509160) in space group I-42d."], "on_the_method": {"known_error": "None applies, since it gives no value."}}, "run_times": {"this_property": ["The learned potential PET-OMat, first guess at the structure, which DFT may not use (4 atoms): 8 s on 4 vCPUs (AMD EPYC).", "The learned potential PET-OMat, screening and relaxations of candidate slabs, 4 runs (at most 128 atoms): from 52 s (1 face) to 2.9 min (12 faces) on 16 vCPUs (Intel Xeon), summing to 5.6 min.", "r²SCAN single point, 15 runs: from 15 s (40 atoms, 12 k-points, cell with vacuum) to 4.9 min (80 atoms, 35 k-points, cell with vacuum) on 16 vCPUs, summing to 23 min.", "r²SCAN single point, 12 runs: from 12 s (4 atoms, 162 k-points) to 1.8 min (4 atoms, 2,268 k-points) on 4 vCPUs, summing to 7.6 min.", "r²SCAN relaxation in a fixed cell, 4 runs (cell with vacuum): from 33 s (40 atoms, 9 k-points, 8 steps) to 1.9 min (56 atoms, 12 k-points, 7 steps) on 16 vCPUs, summing to 4.0 min.", "r²SCAN single point with band energies, 2 runs (cell with vacuum): 1.8 min (40 atoms, 12 k-points, bands at 20 k-points) and 2.1 min (56 atoms, 16 k-points, bands at 21 k-points) on 16 vCPUs.", "r²SCAN single point with band energies, 2 runs (4 atoms, bands at 1 k-point): 6 s (108 k-points) and 7 s (196 k-points) on 4 vCPUs (Intel Xeon).", "HSE06 single point with band energies (4 atoms, 196 k-points, bands at 4 k-points): 20 s on 16 vCPUs (Intel Xeon).", "HSE06 single point (40 atoms, 10 k-points, cell with vacuum): 7.1 min on 16 vCPUs (Intel Xeon).", "Together these used 12 vCPU-hours.", "These runs were for 6 cuts of its faces together."]}}